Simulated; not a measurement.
{"property": "binding energies and charge levels of a defect pair", "host": "bixbyite Y₂O₃", "formula": "Y2O3", "space_group": "Ia-3", "defect": "Al on a site of Y next to an interstitial O", "symbol": "Al_Y–O_i", "method": "The defects' values and the gaps are calculated by DFT, and not measured. The main ones are the hybrid HSE06's, with PBE0's and r²SCAN's beside them where those were obtained. The program is the DFT code, a plane-wave PAW code, at 420 eV, with one mean-value k-point in each supercell. In every functional the cell is held at r²SCAN's lattice, and the host's sites and the distances between them are r²SCAN's. At each charge r²SCAN relaxed many starts in the small cell (sites, bonds made or broken, spins and random moves), and the best of those in the main cell. HSE06 then relaxed the best few at the charges that might be stable, with further starts where a carrier might settle on one atom. PBE0, whose gap is wider, relaxed HSE06's lowest states again. Charged cells have Kumagai and Oba's correction (Phys. Rev. B 89, 195205), by our own code, with the static permittivity. Band edges are the perfect crystal's in the same functional, a hybrid's from a coarse mesh plus r²SCAN's change to a fine one, and they aren't shifted to the measured gap. As a check of the size, r²SCAN's lowest structures were relaxed again in the large cell. There is no spin–orbit coupling, dispersion term or vibrational energy. Each run's spin is collinear and fixed. Open shells with no net spin were tried only on dangling bonds in a covalent crystal, or where some moments had turned over by themselves. Holes on separate anions were mostly tried only with parallel spins, so their net spin is undecided.", "known_error": "Against 60 measured levels of pairs, most of them in Si and none a deep one in an oxide, this method's HSE06 missed by 0.09 eV on average and by at most 0.42, so close levels or spins may be in the wrong order, and 14 of the 60 came out metastable or at or beyond a band's edge. Against 18 measured binding energies HSE06 missed by 0.21 eV on average and by at most 0.74, nearly always binding too strongly. Other functionals' values weren't checked against measurements. Levels in wide-gap oxides and nitrides are probably less sure, since they move with the share of exact exchange. The large cell moved about 95% of r²SCAN's levels and bindings by 0.09 eV or less, though it tends to move a layered host's further. Searching 61 defects again, with three times the random moves, found a lower state in HSE06 for 5 of them, by 0.2 to 0.5 eV, and at 7 of 183 stable charges.", "definitions": "The two parts are nearest neighbours of their kinds of site, and an interstitial lies beside its partner or on an atom beside it. A binding energy is the separate parts' energy less the pair's, so it's positive where they attract. At a fixed charge the parts share it in the cheapest way that their counted states allow, which may leave a hole (h⁺) or an electron (e⁻) to the crystal. At a given Fermi level each has its own stable charge, and electrons come and go at that level. A neutral defect is the lowest of its neutral state and its charged ones with their carriers given to the crystal, at the band's edge or self-trapped. Each charge has the lowest sites, shape and spin that were found for it, so a level may join states on unlike sites. Levels are thermodynamic. Stable charges, structures and unlabelled values are HSE06's. A level at or just beyond an edge is of a localised state, and may lie inside the real gap, above all where HSE06's is too narrow. Another functional's values are for the same charges, from its own valence band, and may lie outside its own gap. They're left out where no such state was obtained in it, or its lowest isn't counted. A state isn't counted if a carrier has over 30% of its weight spread on the far half of the atoms, so shallow, hydrogen-like levels are missing, and such a donor or acceptor shows as charged across the gap. Nor is one in which the host breaks down at an extreme charge, by joining its anions with more holes than the parts bring or by further atoms leaving their sites, though most that have a milder charge's shape do count, as do most pairs with v_O at +2. Such states weren't searched in full. A state's energy is its cell's less the perfect cell's, with its electrons exchanged at the valence band's top and no reservoir for its atoms. Its nearest atoms are in Å from its middle. An atom's moment is the spin in its share of the cell, which can be a neighbour's dangling bond's. A small v is a vacancy.", "notes_with_values_in_HSE06_unless_they_name_another_method": ["Some of these results are doubtful; see the notes after them."], "band_gap_eV": {"HSE06": 5.66, "PBE0": 6.38, "r2SCAN": 4.68}, "binding_energies": {"at_fixed_charge": [{"reaction": "Al_Y(+1) + O_i(+1) → Al_Y–O_i(+2)", "binding_eV": {"HSE06": 1.2, "PBE0": 1.2, "r2SCAN": 0.85, "r2SCAN_in_the_large_cell": 0.79}}, {"reaction": "Al_Y(0) + O_i(0) → Al_Y–O_i(0)", "binding_eV": {"HSE06": 0.81, "PBE0": 0.81, "r2SCAN": 0.82, "r2SCAN_in_the_large_cell": 0.79}}, {"reaction": "Al_Y(0) + O_i(-2) → Al_Y–O_i(-2)", "binding_eV": {"HSE06": 0.2, "PBE0": 0.19, "r2SCAN": 0.07, "r2SCAN_in_the_large_cell": 0.02}}], "by_fermi_level_in_HSE06": [{"fermi_level": "the host's own trapped hole's", "reaction": "Al_Y(+2) + O_i(+2) + 2 e⁻ → Al_Y–O_i(+2)", "binding_eV": {"HSE06": 0.34}}, {"fermi_level": "mid-gap", "reaction": "Al_Y(0) + O_i(-2) → Al_Y–O_i(-2)", "binding_eV": {"HSE06": 0.2}}, {"fermi_level": "the conduction band's bottom", "reaction": "Al_Y(-1) + O_i(-2) → Al_Y–O_i(-2) + e⁻", "binding_eV": {"HSE06": -0.15}}], "between_neutral_defects_in_HSE06": {"binding_eV": {"HSE06": 0.81}, "with_their_carriers_in_the_crystal": []}}, "stable_charges_in_HSE06": [2, 0, -2], "charge_transition_levels": [{"transition": "(+2/0)", "above_valence_band_eV": {"HSE06": 1.03, "PBE0": 1.41, "r2SCAN": 0.18, "r2SCAN_in_the_large_cell": 0.17}, "below_conduction_band_in_HSE06_eV": 4.63}, {"transition": "(0/-2)", "above_valence_band_eV": {"HSE06": 2.36, "PBE0": 2.75, "r2SCAN": 1.59, "r2SCAN_in_the_large_cell": 1.58}, "below_conduction_band_in_HSE06_eV": 3.3}], "levels_of_metastable_charges_between": [{"transition": "(+2/+1)", "above_valence_band_eV": {"HSE06": 1.05, "PBE0": 1.43, "r2SCAN": -0.04, "r2SCAN_in_the_large_cell": -0.05}, "below_conduction_band_in_HSE06_eV": 4.6}, {"transition": "(+1/0)", "above_valence_band_eV": {"HSE06": 1.0, "PBE0": 1.38, "r2SCAN": 0.39, "r2SCAN_in_the_large_cell": 0.4}, "below_conduction_band_in_HSE06_eV": 4.66}, {"transition": "(0/-1)", "above_valence_band_eV": {"HSE06": 3.1, "r2SCAN": 2.13}, "below_conduction_band_in_HSE06_eV": 2.56}, {"transition": "(-1/-2)", "above_valence_band_eV": {"HSE06": 1.62, "r2SCAN": 1.05}, "below_conduction_band_in_HSE06_eV": 4.04}], "parts_alone": {"Al_Y": {"stable_charges_in_HSE06": [2, 1, 0, -1], "charge_transition_levels": [{"transition": "(+2/+1)", "above_valence_band_eV": {"HSE06": 0.62, "PBE0": 1.0, "r2SCAN": -0.03, "r2SCAN_in_the_large_cell": -0.04}, "below_conduction_band_in_HSE06_eV": 5.04}, {"transition": "(+1/0)", "above_valence_band_eV": {"HSE06": 0.87, "PBE0": 1.25, "r2SCAN": 0.23, "r2SCAN_in_the_large_cell": 0.23}, "below_conduction_band_in_HSE06_eV": 4.79}, {"transition": "(0/-1)", "above_valence_band_eV": {"HSE06": 5.31, "PBE0": 5.7, "r2SCAN": 4.52, "r2SCAN_in_the_large_cell": 4.51}, "below_conduction_band_in_HSE06_eV": 0.35}]}, "O_i": {"stable_charges_in_HSE06": [2, 1, 0, -2], "charge_transition_levels": [{"transition": "(+2/+1)", "above_valence_band_eV": {"HSE06": 0.5, "PBE0": 0.88, "r2SCAN": -0.4, "r2SCAN_in_the_large_cell": -0.38}, "below_conduction_band_in_HSE06_eV": 5.16}, {"transition": "(+1/0)", "above_valence_band_eV": {"HSE06": 0.8, "PBE0": 1.18, "r2SCAN": 0.09, "r2SCAN_in_the_large_cell": 0.12}, "below_conduction_band_in_HSE06_eV": 4.86}, {"transition": "(0/-2)", "above_valence_band_eV": {"HSE06": 2.05, "PBE0": 2.44, "r2SCAN": 1.22, "r2SCAN_in_the_large_cell": 1.2}, "below_conduction_band_in_HSE06_eV": 3.61}], "levels_of_metastable_charges_between": [{"transition": "(0/-1)", "above_valence_band_eV": {"HSE06": 2.45, "PBE0": 2.83, "r2SCAN": 1.39, "r2SCAN_in_the_large_cell": 1.38}, "below_conduction_band_in_HSE06_eV": 3.21}, {"transition": "(-1/-2)", "above_valence_band_eV": {"HSE06": 1.65, "PBE0": 2.04, "r2SCAN": 1.04, "r2SCAN_in_the_large_cell": 1.02}, "below_conduction_band_in_HSE06_eV": 4.01}]}}, "states": [{"method": "HSE06", "charge": 2, "stable_for_fermi_levels_eV": [0.0, 1.03], "net_spin_μB": 0, "structure": "One O lies between the sites, with 2 O at 1.41 to 1.42 Å and 1 Al at 1.93 Å. One Al lies 0.74 Å from a 6-fold site of Y, with 5 O at 1.83 to 1.96 Å. Those two atoms are 1.93 Å apart.", "energy_eV": {"HSE06": 2749.876}, "of_which_Kumagai_Oba_correction_eV": 0.338, "nearest_atoms": ["O -0.94 -0.16 -0.12", "Al 0.94 0.16 0.12", "O -1.55 -0.60 1.08", "O -1.55 0.98 -0.71", "O 1.44 -1.17 1.28", "O 1.44 1.49 -1.04", "O 1.01 1.42 1.56", "O 1.12 -1.12 -1.36", "Y -2.88 -2.54 0.43", "Y -2.88 0.13 -2.57", "Y 2.57 -2.50 -0.24", "Y 2.58 0.14 -2.56", "Y 2.56 0.20 2.81", "Y 2.55 2.84 0.50"], "next_state_found": {"method": "HSE06", "higher_by_eV": {"HSE06": 0.3}, "net_spin_μB": 0, "structure": "One O lies between the sites, with 2 O at 1.42 Å and 3 Y at 2.61 to 3.02 Å. One Al lies 0.59 Å from a 6-fold site of Y, with 5 O at 1.87 to 1.96 Å. Those two atoms are 2.72 Å apart. Of the host's other atoms, these have drawn apart: Y–O from 2.28 to 3.10 Å."}}, {"method": "HSE06", "charge": 1, "stable_for_fermi_levels_eV": null, "net_spin_μB": 1, "structure": "One O lies between the sites, with 1 O at 1.43 Å, 1 Al at 1.92 Å and 2 Y at 2.51 to 2.67 Å. One Al lies 0.40 Å from a 6-fold site of Y, with 5 O at 1.82 to 2.08 Å. Those two atoms are 1.92 Å apart. Its largest moments, in μB, are 0.78 on O and 0.12 on O.", "energy_eV": {"HSE06": 2750.931}, "of_which_Kumagai_Oba_correction_eV": 0.053}, {"method": "HSE06", "charge": 0, "stable_for_fermi_levels_eV": [1.03, 2.36], "net_spin_μB": 0, "structure": "One O lies between the sites, with 1 O at 1.45 Å, 1 Al at 1.93 Å and 2 Y at 2.46 to 2.61 Å. One Al lies 0.38 Å from a 6-fold site of Y, with 5 O at 1.84 to 2.09 Å. Those two atoms are 1.93 Å apart.", "energy_eV": {"HSE06": 2751.931}, "of_which_Kumagai_Oba_correction_eV": 0, "nearest_atoms": ["O 0.16 0.83 -0.47", "Al -0.16 -0.83 0.47", "O 1.12 0.93 -1.55", "O -1.45 -1.61 -0.57", "O 0.68 -1.78 1.85", "O -1.33 0.26 1.54", "O 1.23 -1.83 -0.74", "Y -0.31 2.50 -2.21", "Y 2.37 2.07 0.13", "O 1.61 1.13 1.92", "O 1.01 3.71 -0.72", "O -1.41 0.84 -3.26"], "next_state_found": {"method": "HSE06", "higher_by_eV": {"HSE06": 0.2}, "net_spin_μB": 0, "structure": "One Al lies on a 6-fold site of Y, with 6 O at 1.90 to 2.09 Å. One O lies 0.97 Å from a 4-fold site of O, with 1 O at 1.44 Å, 1 Al at 1.97 Å and 2 Y at 2.31 to 2.49 Å. Those two atoms are 1.97 Å apart."}}, {"method": "HSE06", "charge": -1, "stable_for_fermi_levels_eV": null, "net_spin_μB": 1, "structure": "One O lies between the sites, with 1 Al at 1.81 Å, 3 O at 2.14 to 2.75 Å and 2 Y at 2.43 to 2.44 Å. One O lies between the sites, with 3 Y at 2.14 to 2.33 Å and 4 O at 2.14 to 2.77 Å. One Al lies 0.44 Å from a 6-fold site of Y, with 4 O at 1.81 to 1.86 Å. A 4-fold site of O is empty, 1.07 Å from the O, 1.11 Å from the O and 2.57 Å from the Al. Its largest moments, in μB, are 0.56 on O and 0.41 on O.", "energy_eV": {"HSE06": 2755.03}, "of_which_Kumagai_Oba_correction_eV": 0.182}, {"method": "HSE06", "charge": -2, "stable_for_fermi_levels_eV": [2.36, 5.66], "net_spin_μB": 0, "structure": "One O lies between the sites, with 1 Al at 1.74 Å, 3 Y at 2.21 to 2.22 Å and 6 O at 2.55 to 2.62 Å. One Al lies 0.93 Å from a 6-fold site of Y, with 4 O at 1.74 to 1.84 Å. Those two atoms are 1.74 Å apart.", "energy_eV": {"HSE06": 2756.646}, "of_which_Kumagai_Oba_correction_eV": 0.542, "nearest_atoms": ["O 0.53 -0.54 0.43", "Al -0.53 0.54 -0.43", "O 0.21 2.05 0.17", "O 0.18 0.12 -2.04", "O -1.98 -0.15 0.46", "Y 1.71 0.82 1.72", "Y -0.69 -1.93 1.65", "Y 1.73 -1.62 -1.10", "O 0.85 -3.08 0.36", "O 3.09 -0.57 0.38", "O 0.25 -0.43 3.03", "O -2.68 -0.69 -2.37"], "next_state_found": {"method": "HSE06", "higher_by_eV": {"HSE06": 0.05}, "net_spin_μB": 0, "structure": "One Al lies between the sites, with 4 O at 1.76 to 1.81 Å. One O lies between the sites, with 1 Al at 1.76 Å, 3 Y at 2.21 Å and 6 O at 2.55 to 2.62 Å. A 6-fold site of Y is empty, 1.03 Å from the Al and 2.78 Å from the O. Those two atoms are 1.76 Å apart."}}, {"method": "HSE06", "charge": -3, "stable_for_fermi_levels_eV": null, "net_spin_μB": 1, "structure": "One O lies between the sites, with 1 Al at 1.74 Å, 3 Y at 2.20 to 2.23 Å and 6 O at 2.55 to 2.62 Å. One Al lies 0.95 Å from a 6-fold site of Y, with 4 O at 1.74 to 1.83 Å. Those two atoms are 1.74 Å apart. No atom near it has a moment of 0.1 μB.", "energy_eV": {"HSE06": 2762.631}, "of_which_Kumagai_Oba_correction_eV": 1.052}, {"method": "HSE06", "charge": -4, "stable_for_fermi_levels_eV": null, "net_spin_μB": 0, "structure": "One O lies between the sites, with 1 Al at 1.78 Å, 3 Y at 2.20 to 2.24 Å and 6 O at 2.52 to 2.69 Å. One Al lies 0.80 Å from a 6-fold site of Y, with 5 O at 1.78 to 1.99 Å. Those two atoms are 1.78 Å apart.", "energy_eV": {"HSE06": 2768.862}, "of_which_Kumagai_Oba_correction_eV": 1.912}], "search": {"charges_tried": [-4, -3, -2, -1, 0, 1, 2], "r2SCAN_relaxations_in_the_small_cell": 445, "r2SCAN_relaxations_in_the_main_cell": 58, "HSE06_relaxations": 46}, "host_crystal": {"lattice": "relaxed in r²SCAN", "primitive_cell_Å": ["5.3046 5.3046 5.3046", "5.3046 -5.3046 -5.3046", "-5.3046 5.3046 -5.3046"], "atoms_Å": ["Y 0.0000 0.0000 0.0000", "Y 0.0000 5.3046 0.0000", "Y 0.0000 0.0000 -5.3046", "Y 5.3046 0.0000 0.0000", "Y -2.3069 5.3046 -2.6523", "Y 7.6115 0.0000 -2.6523", "Y 2.3069 0.0000 -2.6523", "Y 2.9977 5.3046 -2.6523", "Y 2.6523 2.9977 0.0000", "Y 2.6523 2.3069 -5.3046", "Y 7.9569 2.3069 0.0000", "Y -2.6523 2.9977 -5.3046", "Y 0.0000 2.6523 -7.6115", "Y 5.3046 2.6523 2.3069", "Y 5.3046 2.6523 -2.9977", "Y 0.0000 2.6523 -2.3069", "O 1.0434 1.4936 -3.9266", "O 4.2612 3.8110 -1.3780", "O -1.0434 3.8110 -3.9266", "O 6.3480 1.4936 -1.3780", "O 1.0434 9.1156 -1.3780", "O 4.2612 -3.8110 -3.9266", "O -1.0434 6.7981 -1.3780", "O 6.3480 -1.4936 -3.9266", "O 1.3780 6.3480 -3.8110", "O 3.9266 -1.0434 -1.4936", "O 1.3780 4.2612 -1.4936", "O 3.9266 1.0434 -3.8110", "O 3.9266 6.3480 3.8110", "O 1.3780 -1.0434 -9.1156", "O 3.9266 4.2612 1.4936", "O 1.3780 1.0434 -6.7981", "O 1.4936 6.6826 1.0434", "O 3.8110 -1.3780 -6.3480", "O 3.8110 6.6826 -1.0434", "O 1.4936 -1.3780 -4.2612", "O 3.8110 3.9266 -4.2612", "O 1.4936 1.3780 -1.0434", "O 1.4936 3.9266 -6.3480", "O 3.8110 1.3780 1.0434"], "static_permittivity_in_r2SCAN_xx_yy_zz": [12.8, 12.8, 12.8], "supercells": {"small": {"atoms": 80, "nearest_image_Å": 10.6}, "main": {"atoms": 160, "nearest_image_Å": 15, "matrix": [[-1, 1, 0], [0, -1, 1], [1, 2, 1]], "k_point": [-0.02, -0.23, -0.25]}, "large": {"atoms": 320, "nearest_image_Å": 18.4}}}, "notes_on_the_results": {"notes_with_values_in_HSE06_unless_they_name_another_method": ["As the cell gives it, Al_Y would also take the charge -2 within 0.3 eV of the conduction band. That isn't counted, as those electrons may be the host's own, and so may those of any level as near to that band.", "In HSE06 the host traps a hole by itself, 0.13 eV from the band's edge, so a further one that a defect holds no more than 0.05 eV deeper isn't counted."]}, "run_times": ["search of many r²SCAN relaxations, four at a time, in the small cell, 11 runs (80 to 81 atoms): 1,032 to 2,747 s each on 16 vCPUs (AMD EPYC).", "r²SCAN relaxation, in the main cell, 59 runs: 56 to 537 s each on 8 vCPUs (AMD EPYC, Intel Xeon).", "HSE06 band edges, in the primitive cell (40 atoms): 18 s on 32 vCPUs (AMD EPYC).", "r²SCAN band edges, in the primitive cell, 2 runs (40 atoms): 7 to 10 s each on 32 vCPUs (AMD EPYC).", "HSE06 relaxation, in the main cell, 47 runs: 6 to 51 s each on one H100.", "r²SCAN relaxation, in the large cell, 5 runs: 5 to 13 s each on one H100.", "PBE0 relaxation, in the main cell, 5 runs: 6 to 11 s each on one H100.", "PBE0 band edges, in the primitive cell (40 atoms): 13 s on 32 vCPUs (AMD EPYC)."]}